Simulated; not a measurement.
{"formula": "Sr4ScMoO8", "space_group": "P2/m", "property": "magnetic ordering temperature, exchange couplings and magnons", "method": {"name": "r²SCAN+U (U = 2.7 eV on Mo) fit to collinear orders' energies, with a classical Monte Carlo", "program": "The DFT code and UppASD 6.0.2", "known_error": "On oxides and fluorides with a U it was mostly too low, and came within a quarter of the measured ordering temperature for 7 of 9 in our first test but only 1 of 11 in a second, where it gave 0.1 to 2 times the measured one, and it was far too high for a ferromagnetic iodide."}, "notes": ["These values belong to the calculated collinear order, which may well not be the real one, and another order would have others.", "The couplings are from the energies of collinear orders, with the relaxed crystal held. 17 runs were made, in cells of up to 56 atoms. The k-meshes have 24 to 48 points.", "The magnons are from linear spin-wave theory without anisotropy.", "The Curie–Weiss temperature is much rougher than an ordering temperature, and can have the wrong sign where couplings compete.", "A coupling's neighbours are the number of such pairs that an atom of its first site has, on average.", "With the same couplings, quantum spins S would have mean-field and Curie–Weiss temperatures (S + 1)/S times as large as these classical ones.", "With a U the couplings and magnons may still be too strong. Classical spins order too low, which can hide that in the temperature.", "The remaining notes are on the crystal's structure and ground state.", "The gap in r²SCAN+U may be too narrow, but a U on Mo or W can also open a gap in a crystal that is really a metal.", "r²SCAN+U can choose the wrong magnetic order, or give one to a crystal that really has none.", "A U can give moments to a compound with one d electron that really has none, as it does the metal SrVO₃, and VO₂, whose ions really pair.", "With a U, an order of the d orbitals can distort a crystal far more than it really does."], "caution": "The crystal's structure or ground state is in some doubt; see the notes after the results.", "structure": {"cell": {"a": 5.594, "b": 5.672, "c": 6.946, "beta": 113.46}, "sites": [["Sr", "2m", 0.3542, 0, 0.7046], ["Sr", "2n", 0.1491, 0.5, 0.2939], ["Sc", "1a", 0, 0, 0], ["Mo", "1e", 0.5, 0.5, 0], ["O", "2m", 0.1695, 0, 0.3297], ["O", "2n", 0.3419, 0.5, 0.6805], ["O", "4o", 0.2574, 0.2566, 0.9963]], "relaxed_in": "r²SCAN+U (U = 2.7 eV on Mo)", "starting_structure": "a guess, made by putting other elements into another crystal's structure, and relaxing or resizing it with learned potentials"}, "values": {"neel_temperature_K": 6.8, "mean_field_temperature_K": 9.2, "curie_weiss_temperature_K": 1.8, "model_keeps_the_order": true, "magnon_bandwidth_meV": 6.7, "fastest_magnon_speed_km_per_s": 2.0, "slowest_magnon_speed_km_per_s": 1.2, "mean_spins_with_what_they_induce_μB": {"Mo": 1.0}, "chief_couplings": [{"pair": "Mo–Mo", "distance_Å": 5.59, "neighbours": 2, "spins": "parallel", "J_meV": 0.42}, {"pair": "Mo–Mo", "distance_Å": 5.67, "neighbours": 2, "spins": "parallel", "J_meV": 0.18}, {"pair": "Mo–Mo", "distance_Å": 6.95, "neighbours": 2, "spins": "opposed", "J_meV": -0.17}, {"pair": "Mo–Mo", "distance_Å": 6.97, "neighbours": 2, "spins": "opposed", "J_meV": -0.33}, {"pair": "Mo–Mo", "distance_Å": 7.97, "neighbours": 4, "spins": "parallel", "J_meV": 0.06}, {"pair": "Mo–Mo", "distance_Å": 8.97, "neighbours": 4, "spins": "opposed", "J_meV": 0.01}, {"pair": "Mo–Mo", "distance_Å": 8.99, "neighbours": 4, "spins": "opposed", "J_meV": 0.0}]}, "ground_state": {"method": "r²SCAN+U", "program": "dft", "energy_above_hull_meV_per_atom": 7, "magnetic_order": "antiferromagnetic", "kind_of_order_is_decided_in_this_method": false}, "notes_on_the_results": {"notes": ["They are fitted to E = −Σ J e·e over pairs of unit vectors, so a positive J favours parallel spins. There are 7 couplings, out to 9.0 Å, which take in those of longer bonds. The fit misses the energies by 0.01 meV per spin, where those energies span 1.8 meV per spin.", "All of one atom's couplings add up to: Mo +2.37 meV. In such a sum each counts as positive where it favours this order. In the model, parallel spins lie 0.95 meV per spin above this order, with the structure held.", "In the model this order is stable against every small turn, so no spiral, canting or other order lies lower.", "The remaining notes are on the crystal's structure and ground state.", "The crystal's structure is within 0.1 Å of space group Cmmm.", "The crystal's relaxation began in space group Cmmm with 14 atoms in the primitive cell, and didn't keep that symmetry.", "The magnetic order is undecided, since the lowest states are too close to rank with confidence.", "The gap depends on the order: in r²SCAN+U and on the same k-points, another state, with a net moment of 1.0 μB per formula unit, has a gap that is 0.11 eV narrower."]}, "run_times": {"this_property": ["r²SCAN+U single point, 17 runs (spin-polarised): from 16 s (28 atoms, 48 k-points) to 56 s (56 atoms, 32 k-points) on 16 vCPUs (AMD EPYC), summing to 12 min.", "UppASD, classical Heisenberg Monte Carlo temperature scan with the model's ground state and spin waves (2 spins and 20 couplings per cell, supercells of some thousands of spins): 15 s on 16 vCPUs (Intel Xeon).", "Together these used 3.3 vCPU-hours."]}}